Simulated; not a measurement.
{"formula": "ErFe4B", "space_group": "P6/mmm", "property": "magnetic ground state among collinear orders", "method": {"name": "r²SCAN", "program": "our DFT code", "known_error": "On metals of V to Ni other than oxides and halides in our tests, it told rightly whether a magnet has a net moment or is an antiferromagnet in 82 of 96, made strong magnets' net moments 14% too large on average, and gave moments to 13 of 22 that have no magnetic order. Its competing phases and elements may have used one too. Put on one zero, their energies agreed within 0.13 meV per atom in nine of ten, but about one magnetic run in fifty ended in another state."}, "notes": ["The moments are spins alone, and a site's is that within a sphere whose radius is about 0.4 of its atom's shortest bond.", "A label such as Er1 counts that element's sites, in the structure's order.", "Moments that are too large can reverse the polarisation's sign, as they do in iron.", "Er is calculated as trivalent, with its 4f electrons held in the core, so their moment and levels are left out. Its PAW file is pslibrary's, regenerated with an added f projector that was set by agreement with VASP.", "r²SCAN puts the magnetic metals Cr, Fe and Co too low in energy beside many of their compounds, so one that has been made can seem unstable, most of all where that element is among its competing phases.", "In our tests r²SCAN made most magnetic metals' net moments too large, a few by over half. A weak moment can be several times too large, and even a large one may not be real."], "caution": "Some of these results are doubtful; see the notes after them.", "structure": {"cell": {"a": 5.037, "c": 7.04}, "sites": [["Er", "1a", 0, 0, 0], ["Er", "1b", 0, 0, 0.5], ["Fe", "2c", "1/3", "2/3", 0], ["Fe", "6i", 0.5, 0, 0.285], ["B", "2d", "1/3", "2/3", 0.5]], "relaxed_in": "r²SCAN", "starting_structure": "a measured one from the Crystallography Open Database"}, "values": {"magnetic_order_without_4f_moments": "ferromagnetic", "kind_of_order_is_decided_in_this_method": true, "net_moment_without_4f_moments_μB_per_formula_unit": 8.38, "magnetisation_without_4f_moments_T": 1.26, "site_moments_without_4f_moments_μB": {"Er1": -0.27, "Er2": -0.26, "Fe1": 2.78, "Fe2": 2.23, "B": -0.2}, "spin_polarisation_at_fermi_level_percent_without_4f_moments": -9, "list_of_orders": [{"order": "parallel spins", "energy_meV_per_magnetic_atom": 0}, {"order": "spins opposed in none of the Fe1–Fe2 pairs at 2.48 Å, all of the Fe2–Fe2 pairs at 3.02 Å and none at 4.01 Å", "energy_meV_per_magnetic_atom": 27}, {"order": "spins opposed in half of the Fe1–Fe2 pairs at 2.48 Å, half of the Fe2–Fe2 pairs at 3.02 Å and all at 4.01 Å", "energy_meV_per_magnetic_atom": 141}, {"order": "spins opposed in all of the Fe1–Fe2 pairs at 2.48 Å, all of the Fe2–Fe2 pairs at 3.02 Å and none at 4.01 Å", "energy_meV_per_magnetic_atom": 281}]}, "ground_state": {"method": "r²SCAN", "program": "our DFT code", "energy_above_hull_meV_per_atom": 19}, "notes_on_the_results": {"notes": ["By their coarse meshes of k-points, the list's energies can be several meV off.", "The polarisation is averaged over about 0.1 eV, and is negative since it favours the minority spin.", "The opposed moments on Er are too small to count in the order's name, and over 0.5 μB they would make it ferrimagnetic.", "This is the lowest state found from 18 collinear starts. The list's distances and energies, per Fe, are from rougher runs with fewer k-points, on the structure relaxed from parallel spins. With the two compared states relaxed and with the full k-points, the best other state lies 26 meV per Fe higher. The list leaves out further states, from +161 up."]}}